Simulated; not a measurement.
{"formula": "Sc6CoGa2", "space_group": "P-62m", "property": "magnetic ground state among collinear orders", "method": {"name": "r²SCAN", "program": "dft", "known_error": "On metals of V to Ni other than oxides and halides in our tests, it told rightly whether a magnet has a net moment or is an antiferromagnet in 82 of 96, made strong magnets' net moments 14% too large on average, and gave moments to 13 of 22 that have no magnetic order. Its competing phases and elements may have used any of our builds. Put on one zero, their energies agreed within 0.13 meV per atom in nine of ten, but about one magnetic run in fifty ended in another state."}, "notes": ["The moments are spins alone, and a site's is that within a sphere whose radius is about 0.4 of its atom's shortest bond.", "A label such as Sc1 counts that element's sites, in the structure's order.", "The polarisation is averaged over about 0.1 eV.", "Moments that are too large can reverse the polarisation's sign, as they do in iron.", "r²SCAN puts the magnetic metals Cr, Fe and Co too low in energy beside many of their compounds, so one that has been made can seem unstable, most of all where that element is among its competing phases.", "In our tests r²SCAN made most magnetic metals' net moments too large, a few by over half. A weak moment can be several times too large, and even a large one may not be real."], "caution": "Some of these results are doubtful; see the notes after them.", "structure": {"cell": {"a": 7.861, "c": 3.426}, "sites": [["Sc", "3f", 0.3974, 0, 0], ["Sc", "3g", 0.7514, 0, 0.5], ["Co", "1a", 0, 0, 0], ["Ga", "2d", "1/3", "2/3", 0.5]], "relaxed_in": "r²SCAN", "starting_structure": "a calculated one from the Alexandria database"}, "values": {"magnetic_order": "ferromagnetic", "kind_of_order_is_decided_in_this_method": true, "net_moment_μB_per_formula_unit": 2.8, "magnetisation_T": 0.18, "site_moments_μB": {"Sc1": 0.29, "Sc2": 0.05, "Co": 1.0, "Ga": -0.08}, "spin_polarisation_at_fermi_level_percent": 77, "list_of_orders": [{"order": "parallel spins", "energy_meV_per_magnetic_atom": 0}, {"order": "spins opposed in none of the Sc1–Sc1 pairs at 3.43 Å, none of the Co–Co pairs at 3.43 Å and 1/4 of the Co–Sc1 pairs at 6.86 Å (0.3 μB on only 2/3 of the Sc)", "energy_meV_per_magnetic_atom": 83}, {"order": "spins opposed in none of the Sc1–Sc1 pairs at 3.43 Å, none of the Co–Co pairs at 3.43 Å and all of the Co–Sc1 pairs at 6.86 Å (0.3 μB on only 1/3 of the Sc)", "energy_meV_per_magnetic_atom": 176}]}, "ground_state": {"method": "r²SCAN", "program": "dft", "energy_above_hull_meV_per_atom": 53}, "notes_on_the_results": {"notes": ["By their coarse meshes of k-points, the list's energies can be several meV off.", "This is the lowest state found from eight collinear starts. The list's distances and energies, per Co, are from rougher runs with fewer k-points, on the structure relaxed from parallel spins. With the two compared states relaxed and with the full k-points, the best other state of short period lies 139 meV per Co higher. An order that turns over less often, as with two layers up and two down, or unevenly, as with one spin in four, lies closer to parallel spins, at +56 meV per Co with the full k-points, but isn't counted as the best other state. The list leaves out further states, from +177 up.", "The best other state, which lay at +278 meV per Co in the rougher runs, has relaxed into a structure that differs from the ground state's by a strain of up to 2.2% and shifts of up to 0.12 Å. A start with parallel spins that is relaxed from there reaches no clearly lower form."]}}